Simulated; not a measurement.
{"formula": "MnPd5Zn2", "space_group": "I4/mmm", "property": "plasma frequency and Fermi velocity", "method": {"name": "r²SCAN", "program": "The DFT code and BoltzTraP2 26.3.1", "known_error": "In our tests on 28 metals, its plasma frequencies missed the measured ones by 13% in the median and were mostly too high, most of all in the magnets Fe and FeSn, at 1.7 and 2.6 times the measured."}, "notes": ["BoltzTraP2 interpolated the bands from 598 irreducible k-points. The sums over the Fermi surface are at 300 K, without spin–orbit coupling. The plasma frequency is Drude's, unscreened. All electrons are taken to have one mean free path λ, which isn't calculated. Correlations that make electrons heavier are left out.", "These are the figures of the magnetic order that is given, and can change much with that order.", "The remaining notes are on the crystal's structure and ground state.", "r²SCAN can give a metal moments that are too large, or that the real one lacks, and can choose the wrong order."], "structure": {"cell": {"a": 4.07, "c": 13.934}, "sites": [["Mn", "2a", 0, 0, 0], ["Pd", "2b", 0, 0, 0.5], ["Pd", "8g", 0, 0.5, 0.1344], ["Zn", "4e", 0, 0, 0.2502]], "relaxed_in": "r²SCAN", "starting_structure": "a calculated one from the Alexandria database"}, "values": {"plasma_frequency_eV": 3.78, "rms_fermi_velocity_1e5_m_per_s": 6.51, "resistivity_times_mean_free_path_1e-16_ohm_m2": 25.2, "lowest_plasma_frequency_eV": 3.29, "highest_plasma_frequency_eV": 4.01, "resistivity_times_mean_free_path_along_best_axis_1e-16_ohm_m2": 22.6, "resistivity_times_mean_free_path_along_worst_axis_1e-16_ohm_m2": 32.6}, "ground_state": {"method": "r²SCAN", "program": "dft", "energy_above_hull_meV_per_atom": 1, "magnetic_order": "antiferromagnetic"}, "notes_on_the_results": {"notes": ["The plasma frequency is 4.01 eV in the ab plane and 3.29 along c, with a root mean square of 3.78. On their own k-mesh, these sums have 0.19 states per eV and atom at the Fermi level.", "The resistivity times λ is 22.6 × 10⁻¹⁶ Ω m² in the ab plane and 32.6 along c, with a harmonic mean of 25.2."]}, "run_times": {"this_property": ["r²SCAN single point with band energies, 8 runs (16 atoms, 392 k-points, spin-polarised): from 20 s (bands at 45 k-points) to 74 s (bands at 299 k-points) on 16 vCPUs (AMD EPYC), summing to 7.3 min.", "BoltzTraP2, band interpolation and Boltzmann transport, 4 runs (16 atoms): from 8 s (14 bands, 45 irreducible k-points) to 15 s (18 bands, 598 irreducible k-points) on 4 vCPUs (AMD EPYC), summing to 48 s.", "Together these used 2.0 vCPU-hours."]}}